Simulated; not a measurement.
{"material": "Sc(0001) on Sn-ended Zr₂SnC(0001) (211 MAX structure)", "family": "metal films on ceramics with which they would react", "design": {"metal": "Sc(0001)", "substrate": "Zr2SnC(0001):Sn"}, "interface": "Sc(0001) on Sn-ended Zr₂SnC(0001) (211 MAX structure)", "metal_structure": "hcp", "model": "A clean film on a clean face, at 0 K. It is strained to a common cell with at least six of its atoms to a layer, and never to a smaller one or a multiple of that, even where the two lattices match, so it usually meets the face at many different sites. The work of adhesion is the work to part them, or twice the metal's surface energy if that is less. The contact angle follows from it by the Young–Dupré equation.", "method": "r²SCAN+rVV10 with PAW at 450 eV, in the DFT code. The learned potential PET-MAD searched for the face's reconstruction and the film's placing, and DFT relaxed the lowest that it found, with the ceramic's lower half held and the film's outer layers rigid. There is no dipole correction. Each material's crystal and surface energy, and an insulator's band edges, were calculated once beforehand, and aren't among this design's timed runs.", "check_against_measurements": {"summary": "This method failed its check. On 45 pairs that would react, changes in the work of adhesion were 1.3 J/m² from those of liquid drops, mostly read at second hand, where 0.45 was allowed and predicting none gives 0.94. Under half of the large changes had the right sign. The drops' works were divided by 0.78, for temperature. A real drop lies on the products of its reaction, while this film lies on the unreacted crystal. The angle was not scored, and the height and any barrier are unchecked.", "properties": {}}, "warnings": ["This face's ending names its highest atoms, or an ionic crystal's highest cation, which needn't make up its whole outer plane."], "work_of_adhesion_J_per_m2": 3.0, "work_to_part_J_per_m2": 3.2, "work_to_part_before_sides_relax_J_per_m2": 3.35, "work_to_part_by_PET_MAD_J_per_m2": 3.05, "given_back_as_sides_relax_J_per_m2": {"film": 0.05, "ceramic": 0.1}, "contact_angle_degrees": 0, "metal_surface_energy_J_per_m2": 1.5, "ceramic_surface_energy_mean_of_both_faces_J_per_m2": 2.14, "first_layer_above_highest_ceramic_atom_angstrom": 2.49, "first_layer_to_nearest_ceramic_atom": {"Sc–Sn": {"least_angstrom": 2.86, "mean_angstrom": 2.94, "film_atoms": 7, "film_atoms_near_the_least": 7, "near_means_within_angstrom": 0.35}, "Sc–Zr": {"least_angstrom": 4.99, "mean_angstrom": 5.11, "film_atoms": 7, "film_atoms_near_the_least": 7, "near_means_within_angstrom": 0.35}, "Sc–C": {"least_angstrom": 6.18, "mean_angstrom": 6.32, "film_atoms": 7, "film_atoms_near_the_least": 7, "near_means_within_angstrom": 0.35}}, "in_the_top_angstrom_of_a_cell_of_the_bare_face": "1 Sn", "area_angstrom2": 68.7, "film_principal_strains": [0.0141, 0.0141], "angle_as_laid_between_film_shortest_in_plane_bond_and_face_shortest_repeat_degrees": 21.8, "k_mesh": [3, 3, 1], "crystals": ["Zr₂SnC is indexed in P63/mmc, with a = 3.366 Å, c = 14.620 Å, as DFT relaxed it. It started from the Materials Project's entry mp-4613, which PET-MAD relaxed first."], "structure_relaxed_by_PET_MAD": {"cell_angstrom": [[-1.683, 8.744, 0.0], [-8.414, 2.915, 0.0], [0.0, 0.0, 33.521]], "elements": ["Sn", "Sn", "Sn", "Sn", "Sn", "Sn", "Sn", "Zr", "Zr", "Zr", "Zr", "Zr", "Zr", "Zr", "C", "C", "C", "C", "C", "C", "C", "Zr", "Zr", "Zr", "Zr", "Zr", "Zr", "Zr", "Sn", "Sn", "Sn", "Sn", "Sn", "Sn", "Sn", "Zr", "Zr", "Zr", "Zr", "Zr", "Zr", "Zr", "C", "C", "C", "C", "C", "C", "C", "Zr", "Zr", "Zr", "Zr", "Zr", "Zr", "Zr", "Sc", "Sc", "Sc", "Sc", "Sc", "Sc", "Sc", "Sc", "Sc", "Sc", "Sc", "Sc", "Sc", "Sc", "Sc", "Sc", "Sc", "Sc", "Sc", "Sc", "Sc", "Sc", "Sc", "Sc", "Sc", "Sc", "Sc", "Sc"], "positions_angstrom": [[-3.522, 4.348, 17.773], [-8.716, 6.463, 17.767], [-1.728, 0.838, 17.796], [-6.73, 3.901, 17.756], [-1.24, 6.743, 17.767], [-6.591, 9.763, 17.793], [-5.172, 6.928, 17.797], [-1.69, 4.866, 15.297], [-6.768, 7.777, 15.324], [-8.436, 4.829, 15.304], [-5.076, 4.9, 15.304], [-8.379, 10.7, 15.305], [-3.361, 1.979, 15.326], [-3.352, 7.757, 15.326], [-8.416, 8.748, 14.06], [-5.054, 8.752, 14.113], [-6.756, 5.845, 14.066], [-3.37, 5.843, 14.058], [-5.037, 2.936, 14.067], [-1.695, 2.92, 14.06], [-1.686, 8.73, 14.067], [-3.373, 3.901, 12.817], [-8.425, 6.806, 12.817], [-1.695, 0.971, 12.831], [-6.737, 3.895, 12.82], [-1.683, 6.808, 12.816], [-6.726, 9.725, 12.83], [-5.06, 6.821, 12.829], [-1.683, 4.858, 10.399], [-6.731, 7.772, 10.399], [-8.414, 4.858, 10.399], [-5.048, 4.858, 10.399], [-8.414, 10.687, 10.399], [-3.366, 1.943, 10.399], [-3.366, 7.772, 10.399], [-3.367, 3.89, 7.977], [-8.415, 6.805, 7.977], [-1.684, 0.976, 7.977], [-6.732, 3.89, 7.977], [-1.684, 6.805, 7.977], [-6.732, 9.72, 7.977], [-5.05, 6.805, 7.977], [-8.415, 8.748, 6.723], [-5.05, 8.748, 6.723], [-6.732, 5.834, 6.723], [-3.367, 5.834, 6.723], [-5.05, 2.919, 6.723], [-1.684, 2.919, 6.723], [-0.002, 0.004, 6.723], [-1.684, 4.862, 5.5], [-6.733, 7.777, 5.5], [-8.415, 4.862, 5.5], [-5.05, 4.862, 5.5], [-8.415, 10.691, 5.5], [-3.367, 1.947, 5.5], [-3.367, 7.777, 5.5], [-12.85, 14.876, 20.285], [-10.253, 13.033, 20.243], [-7.814, 10.867, 20.243], [-13.452, 11.681, 20.29], [-10.981, 9.562, 20.297], [-9.778, 16.43, 20.282], [-15.561, 16.971, 20.246], [-14.875, 15.274, 22.828], [-12.215, 13.195, 22.866], [-9.622, 11.129, 22.83], [-6.957, 9.08, 22.863], [-12.754, 9.862, 22.867], [-11.761, 16.541, 22.817], [-9.109, 14.48, 22.826], [-12.964, 15.027, 25.429], [-10.32, 12.945, 25.429], [-7.676, 10.863, 25.429], [-13.445, 11.696, 25.429], [-10.801, 9.614, 25.429], [-9.839, 16.276, 25.429], [-15.609, 17.109, 25.429], [-14.888, 15.304, 28.021], [-12.243, 13.222, 28.021], [-9.599, 11.141, 28.021], [-6.955, 9.059, 28.021], [-12.724, 9.891, 28.021], [-11.762, 16.553, 28.021], [-9.118, 14.472, 28.021]]}, "structure_relaxed_by_DFT": {"cell_angstrom": [[-1.683, 8.744, 0.0], [-8.414, 2.915, 0.0], [0.0, 0.0, 33.521]], "elements": ["Sn", "Sn", "Sn", "Sn", "Sn", "Sn", "Sn", "Zr", "Zr", "Zr", "Zr", "Zr", "Zr", "Zr", "C", "C", "C", "C", "C", "C", "C", "Zr", "Zr", "Zr", "Zr", "Zr", "Zr", "Zr", "Sn", "Sn", "Sn", "Sn", "Sn", "Sn", "Sn", "Zr", "Zr", "Zr", "Zr", "Zr", "Zr", "Zr", "C", "C", "C", "C", "C", "C", "C", "Zr", "Zr", "Zr", "Zr", "Zr", "Zr", "Zr", "Sc", "Sc", "Sc", "Sc", "Sc", "Sc", "Sc", "Sc", "Sc", "Sc", "Sc", "Sc", "Sc", "Sc", "Sc", "Sc", "Sc", "Sc", "Sc", "Sc", "Sc", "Sc", "Sc", "Sc", "Sc", "Sc", "Sc", "Sc"], "positions_angstrom": [[-3.512, 4.357, 17.76], [-8.738, 6.449, 17.757], [-1.699, 0.794, 17.776], [-6.726, 3.895, 17.735], [-1.201, 6.7, 17.756], [-6.556, 9.79, 17.773], [-5.187, 6.926, 17.774], [-1.679, 4.86, 15.285], [-6.757, 7.776, 15.319], [-8.426, 4.82, 15.286], [-5.071, 4.895, 15.285], [-8.365, 10.696, 15.284], [-3.345, 1.972, 15.319], [-3.346, 7.749, 15.319], [-8.407, 8.745, 14.05], [-5.044, 8.747, 14.101], [-6.745, 5.841, 14.058], [-3.361, 5.835, 14.05], [-5.027, 2.929, 14.058], [-1.681, 2.916, 14.05], [-1.677, 8.726, 14.059], [-3.363, 3.891, 12.801], [-8.411, 6.801, 12.801], [-1.685, 0.963, 12.807], [-6.727, 3.889, 12.794], [-1.676, 6.803, 12.802], [-6.714, 9.718, 12.807], [-5.05, 6.815, 12.807], [-1.683, 4.858, 10.399], [-6.731, 7.772, 10.399], [-8.414, 4.858, 10.399], [-5.048, 4.858, 10.399], [-8.414, 10.687, 10.399], [-3.366, 1.943, 10.399], [-3.366, 7.772, 10.399], [-3.367, 3.89, 7.977], [-8.415, 6.805, 7.977], [-1.684, 0.976, 7.977], [-6.732, 3.89, 7.977], [-1.684, 6.805, 7.977], [-6.732, 9.72, 7.977], [-5.05, 6.805, 7.977], [-8.415, 8.748, 6.723], [-5.05, 8.748, 6.723], [-6.732, 5.834, 6.723], [-3.367, 5.834, 6.723], [-5.05, 2.919, 6.723], [-1.684, 2.919, 6.723], [-0.002, 0.004, 6.723], [-1.684, 4.862, 5.5], [-6.733, 7.777, 5.5], [-8.415, 4.862, 5.5], [-5.05, 4.862, 5.5], [-8.415, 10.691, 5.5], [-3.367, 1.947, 5.5], [-3.367, 7.777, 5.5], [-12.884, 14.896, 20.29], [-10.26, 13.034, 20.244], [-7.803, 10.854, 20.243], [-13.453, 11.681, 20.276], [-10.956, 9.594, 20.282], [-9.782, 16.395, 20.276], [-15.559, 16.98, 20.246], [-14.882, 15.274, 22.794], [-12.215, 13.19, 22.837], [-9.624, 11.132, 22.792], [-6.958, 9.086, 22.835], [-12.763, 9.863, 22.836], [-11.766, 16.545, 22.782], [-9.113, 14.48, 22.791], [-12.968, 15.02, 25.384], [-10.324, 12.938, 25.384], [-7.679, 10.856, 25.384], [-13.449, 11.689, 25.384], [-10.804, 9.607, 25.384], [-9.843, 16.269, 25.384], [-15.612, 17.102, 25.384], [-14.891, 15.298, 27.977], [-12.247, 13.216, 27.977], [-9.602, 11.134, 27.977], [-6.958, 9.052, 27.977], [-12.728, 9.885, 27.977], [-11.766, 16.547, 27.977], [-9.122, 14.465, 27.977]]}, "work_of_adhesion_is_capped": "The calculated work to part is larger than the metal's own work of cohesion, so the work of adhesion is the latter. The work to part is the interface's, and a margin of under about 0.1 J/m² doesn't settle which would break first.", "notes_on_the_results": {"warnings": ["By PET-MAD's energies of known phases, these two would react, by 0.14 eV an atom. This is their contact before any new phase has grown."]}, "run_times": ["search of a film's placings with PET-MAD (84 atoms): 44 s on 16 vCPUs (Intel Xeon).", "r²SCAN+rVV10 relaxation of a slab, 5 runs (28 to 84 atoms): 48 to 189 s each on 16 vCPUs (AMD EPYC, Intel Xeon)."]}